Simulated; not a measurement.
{"formula": "Ca2PtScO6", "space_group": "P2_1/c", "property": "electronic permittivity and Born charges", "method": {"name": "HSE06 perturbation theory, with the ions held, on the structure from r²SCAN, in its magnetic order", "program": "dft", "known_error": "In our tests of HSE06 on 15 magnetic insulators, beside four in which it gave no value or didn't finish, the electronic permittivity was typically 6% from the measured one, and no crystal's mean error was much over 10%, except in two compounds of Eu, whose values were 20 and 51% too high, but no tested crystal had a moment on a 4d or 5d metal."}, "notes": ["HSE06, or a U, can also open a gap in a crystal that is really a metal, and an insulator's response then doesn't apply to it.", "The indices and the reflectance, at normal incidence, hold well below the gap and above the vibrations, and the polarisability is by Clausius and Mossotti's relation. A single permittivity is a mean over directions, and the single index and the reflectance follow from the mean electronic permittivity. The principal indices are listed lowest first, and the birefringence is their spread.", "Tensors have x along a and y in the plane of a and b, and a Born tensor is that of the atom at its site's listed position, with a row for each direction of the field. An element's sites are numbered in the structure's order.", "The structure's stability wasn't tested in HSE06.", "The remaining notes are on the crystal's structure and ground state.", "Without a U, r²SCAN can turn an insulating oxide or halide with moments into a metal.", "r²SCAN can give a metal moments that are too large, or that the real one lacks, and can choose the wrong order."], "caution": "Some of these results are doubtful; see the notes after them.", "structure": {"cell": {"a": 5.45, "b": 5.619, "c": 9.486, "beta": 124.8}, "sites": [["Ca", "4e", 0.2362, 0.0551, 0.7501], ["Pt", "2a", 0, 0, 0], ["Sc", "2d", 0.5, 0, 0.5], ["O", "4e", 0.1414, 0.2094, 0.4497], ["O", "4e", 0.2432, 0.6979, 0.4502], ["O", "4e", 0.3387, 0.0307, 0.2434]], "relaxed_in": "r²SCAN", "starting_structure": "a calculated one from the Alexandria database"}, "values": {"electronic_permittivity": 7.92, "refractive_index": 2.81, "principal_refractive_indices": [2.587, 2.921, 2.923], "birefringence": 0.336, "reflectance_below_the_gap": 0.226, "electronic_polarisability_Å3_per_formula_unit": 19.9, "electronic_permittivity_tensor": [[6.91, 0, -0.59], [0, 8.53, 0], [-0.59, 0, 8.34]], "born_charges_e": [{"site": "Ca", "mean": 2.38, "tensor": [[2.35, -0.33, -0.15], [0.79, 2.46, -0.24], [0.09, -0.04, 2.35]]}, {"site": "Pt", "mean": 5.19, "tensor": [[4.6, 1.62, -0.27], [1.11, 5.7, -0.81], [-0.09, 0.24, 5.27]]}, {"site": "Sc", "mean": 5.56, "tensor": [[5.53, 0.04, 1.16], [-1.86, 5.58, -0.31], [-1.24, 0.14, 5.56]]}, {"site": "O1", "mean": -2.67, "tensor": [[-2.7, 1.46, 0.13], [1.75, -3.49, 0.01], [0.35, -0.32, -1.82]]}, {"site": "O2", "mean": -2.46, "tensor": [[-2.96, -1.16, -0.03], [-1.02, -2.85, -0.02], [0.49, 0.1, -1.58]]}, {"site": "O3", "mean": -2.62, "tensor": [[-1.75, -0.03, -0.4], [0.23, -1.76, 0.3], [-0.26, -0.16, -4.37]]}]}, "ground_state": {"method": "r²SCAN", "program": "dft", "energy_above_hull_meV_per_atom": 17, "magnetic_order": "ferromagnetic"}, "notes_on_the_results": {"notes": ["The crystal has no gap in r²SCAN, and a separate run found one of 0.54 eV in HSE06. That gap is without spin–orbit coupling, which could narrow or close it.", "Where the gap without exact exchange is narrow or closed, as it is here, HSE06's electronic permittivity can be far off.", "The remaining notes are on the crystal's structure and ground state.", "The moments vanish in a run with spin–orbit coupling, so the magnetic order that is given may exist only without it."]}, "run_times": {"this_property": ["HSE06 single point (20 atoms, 36 k-points, spin-polarised): 39 s on 16 vCPUs (AMD EPYC).", "HSE06 DFPT permittivity and Born charges with their ground state (20 atoms, 36 k-points, further k-points of its own for the field's response, spin-polarised): 8.9 min on 32 vCPUs (AMD EPYC).", "Together these used 4.9 vCPU-hours."]}}